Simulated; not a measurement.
{"formula": "LaSc3Au2", "space_group": "Pmc2_1", "property": "orbital make-up of the electronic states", "method": {"name": "r²SCAN, with Löwdin's projections of the states", "program": "our DFT code", "known_error": "In our tests on 61 crystals, our DFT code and VASP agreed within 0.05 eV on a centre and 1 point on a share nine times in ten, but another choice of orbitals often changes a share by 10 to 60% of itself, and typically moves a centre by 0.1 eV, or by 0.3 for an early metal's d and 0.7 for a metal's p."}, "notes": ["Our DFT code projects the states on free atoms' orbitals, made orthogonal by Löwdin's method, and our own script averages over energy, so counts and shares are approximate.", "A shell's centre is the mean energy of the middle 80% of its filled states, over all its element's atoms, and its marks are the means around their 10% and 90% points. Its count includes its share of the bonds, so a formally empty shell has one too.", "Energies are from the Fermi level, and states are counted down to −12 eV, or −17 for La 5d and Sc 3d. A shell may have gaps between its marks, so its centre is a mean and needn't be a level. Weight in a distant band can pull a mark far out, and the centre too.", "Densities of states are of both spins, and are converged to about 5%, except beside narrow peaks and in dips. Those at the Fermi level are averaged over about 0.1 eV, so beside a steep edge they take in its tail.", "The rest of the states lies in shells that aren't named, such as most elements' outer s, or in no orbital, as between the atoms. Most metals' empty p shells aren't projected on, so their neighbours' counts and shares take in part of that weight.", "The d shells of La and Sc are wide enough to take in part of the neighbours' states, so their weight in the filled states and at the Fermi level can be too high.", "The f shell of La is empty in the free atom, so its count is mixed in from other states, and its weight in the filled states and at the Fermi level depends much on the projection.", "These states are calculated without spin–orbit coupling, which would split Au 5d."], "values": {"filled_shells": {"La 5d": {"electrons_per_atom": 2.6, "centre_eV": -1.75, "lower_mark_eV": -5.3, "upper_mark_eV": -0.2}, "La 4f": {"electrons_per_atom": 0.1, "centre_eV": -1.68, "lower_mark_eV": -5.3, "upper_mark_eV": -0.1}, "Sc 3d": {"electrons_per_atom": 1.8, "centre_eV": -1.54, "lower_mark_eV": -5.2, "upper_mark_eV": -0.2}, "Au 5d": {"electrons_per_atom": 9.5, "centre_eV": -5.26, "lower_mark_eV": -5.5, "upper_mark_eV": -5.0}}, "states_at_the_fermi_level_per_eV_per_atom": 0.84, "mean_states_per_eV_per_atom_in_ranges_from_the_fermi_level": {"−1.5 to 0 eV": 0.77, "−0.3 to 0 eV": 0.95, "0 to 0.3 eV": 0.69, "0 to 1.5 eV": 1.32}, "shares_at_the_fermi_level_percent": {"Sc 3d": 53, "La 5d": 20, "Au 5d": 3, "La 4f": 2, "the rest": 22}, "states_at_the_fermi_level_per_eV_per_atom_of_its_element": {"La 5d": 1.0, "La 4f": 0.12, "Sc 3d": 0.9, "Au 5d": 0.072}}, "structure": {"cell": {"a": 4.742, "b": 8.655, "c": 6.901}, "sites": [["La", "2a", 0, 0.0696, 0], ["Sc", "2a", 0, 0.3413, 0.36], ["Sc", "2b", 0.5, 0.1909, 0.6624], ["Sc", "2b", 0.5, 0.4369, 0.0277], ["Au", "2a", 0, 0.3584, 0.7525], ["Au", "2b", 0.5, 0.1683, 0.2669]], "relaxed_in": "r²SCAN", "starting_structure": "a calculated one from the Alexandria database"}, "ground_state": {"method": "r²SCAN", "program": "our DFT code", "energy_above_hull_meV_per_atom": 62, "magnetic_order": "none"}, "notes_on_the_results": {"notes": ["Within 1.5 eV of the Fermi level the density of states, per eV and atom and averaged over about 0.1 eV, is highest (2.17) at +0.80 eV. Within 1.5 eV of the Fermi level it is lowest (0.28) at −1.20 eV."]}, "run_times": {"this_property": ["Our DFT code, r²SCAN single point with density of states (12 atoms, 160 k-points, 1,120-point k-mesh for the density of states): 91 s on 16 vCPUs (Intel Xeon)."]}}